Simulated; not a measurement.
{"film": "amorphous In₂O₃", "defect": "one added H", "method": "Plane-wave PAW DFT in VASP 6.6.1, with the potentials In_d, Ga_d_GW, Zn, O and H, at 450 eV, in a periodic amorphous cell of about 72 metal atoms, made self-consistent at the one k-point (¼, ¼, ¼). Each run begins with a rough one in PBEsol, which in a charged cell gives a BRMIX warning, as it starts from neutral atoms. Every run is a single point at a structure that r²SCAN relaxed in our DFT code, in a cell that a learned potential had quenched. A defect's structure is a minimum from a search about one site. It needn't be the lowest there, nor its charge the stable one. The cell has one defect for about 100 O, and a uniform background cancels any charge. Its O are matched to the perfect film's by the least movement, which also names any vacant site, and a distance from the defect is from the nearest of that site and its H. r²SCAN and LAK are meta-GGAs, and HSE06 is a screened hybrid. A shift is a core electron's binding energy, as XPS sees it, less its element's mean in the perfect cell. An initial-state shift has no hole, and is that of the depth of r²SCAN's 1s level, for the metals too. A shift with the hole comes from the cost in total energy of taking an electron from one atom's O 1s, In 3d, Ga 2p or Zn 2p shell and out of the cell, while the valence electrons relax, without spin, and the atoms and the other core electrons are held. That cost less the 1s level's depth is set against its mean over eight O, or two atoms of that metal, drawn at random from the perfect cell, and the difference is added to the initial-state shift. A defect's cell is aligned with the perfect one on the levels of the half of the atoms that lie furthest from the defect. The atoms described are any hydroxyl's O, the nearest metal to any H on metal and, where electrons are trapped, the nearby metal or pair of metals whose spheres gain most s electrons in r²SCAN. Beside an H, those must also match the metals that hold the electrons in our DFT code. If that leaves no O or no metal, the most changed one is added, which is that within 4 Å whose 1s level the defect moves most, up or down. In, Ga and Zn count as bonded to O within 2.65, 2.35 and 2.5 Å, and to H within 2.45, 2.2 and 2.25, and H to O within 1.3.", "film's_making": "The film is modelled by 7 cubic, periodic and stoichiometric cells of 180 atoms, with no surface and no hydrogen of their own. A learned potential cooled each from a melt, at 30 K/ps from 1,900 to 700 K, at no pressure. Most compositions were cooled more slowly, but those like this one then tend to crystallise. 5 more of this film's cells were dropped for beginning to crystallise. r²SCAN relaxed the cells to zero pressure, though a cube keeps a shear stress of about 1 GPa, and aged them: it put a vacancy (neutral, and +2) or a proton at each O, or a hydride beside each metal atom, relaxed, undid that and relaxed again, and kept any form that was over 0.04 eV lower with no O–O or metal–metal bond. A wider search can still find lower ones. A sputtered or ALD film isn't made so, and its structure may differ.", "known_errors": "An initial-state shift can have the wrong sign beside a defect: in our first 450 or so defects, r²SCAN's hole added 0.4 to 1.0 eV at a hydroxyl, and took 0.3 to 1.0 eV from a metal with trapped electrons, 0.2 ± 0.1 from a hydride's metal and 0.1 ± 0.2 from an O beside a vacancy. Beside a charged defect that was alone, with no free carriers, the shifts would be roughly 0.2 eV higher for each positive charge and lower for each negative one, which can be 100% of them, and that isn't added. The few drawn atoms leave the zero of the shifts with a hole unsure by about 0.04 eV, or 8% of a shift of 0.5 eV. In five defects' cells, a cutoff of 600 eV or four k-points moved r²SCAN's shifts by at most 0.01 eV, or 2% of their mean size. Between gases, such shifts were within about 5% of those of PySCF with all electrons, though each metal had only two or three gases. No larger cell was tried, and no second code has repeated a film.", "lab_check": "Against hydroxyls' measured O 1s shifts in eight crystalline hydroxides and oxyhydroxides, r²SCAN's were 14% (0.16 eV) off on average, mostly too small, which passes our bar of 25%. LAK's and HSE06's were 12% off. In amorphous InGaZnO₄, ZnGa₂O₄ and ZnAl₂O₄, seven separations of O 1s from a metal's line, less the same in that metal's own oxide, were 92% (0.23 eV) off in r²SCAN, which misses that bar, though the sources themselves scatter by 0.1 to 0.3 eV. The shifts of metal–metal bonds in GaSe and InSe had the right sign and were 33% too small, but are too few for a test. No shift at a vacancy or a hydride was checked.", "series": "XPS shifts: added H atoms in amorphous In₂O₃", "cell": {"name": "cell 6, site 78", "atoms_with_no_defect": "In72 O108", "side_Å": 13.45, "film's_density_g/cm³": 6.77}, "charge": "+1", "hydrogen_is": "a hydroxyl", "atoms_within_4_Å_of_the_defect_or_described_below,_by_their_numbers_in_this_cell,_xyz_in_Å": "H 180: 0.00 0.00 0.00; O 123: -0.32 0.82 0.47; O 86: 0.43 -1.64 -0.36; In 33: 0.71 0.69 2.35; In 58: -1.59 -1.91 0.66; O 109: -1.48 -0.11 -2.15; In 54: -2.25 1.17 -0.62; O 88: 1.38 1.18 -1.89; In 37: 2.14 -0.69 -1.43; O 78: -0.32 -1.41 2.27; In 35: 0.67 2.67 -0.40; O 97: -3.08 -0.48 0.61; In 41: 1.57 -2.41 1.40; O 108: 2.01 2.23 1.27; In 15: -0.28 -2.56 -2.24; O 161: 2.41 -0.60 2.36; O 134: -1.17 3.06 -1.19; In 0: 0.05 0.54 -3.58; O 74: 1.16 -1.36 -3.21; O 145: 3.18 -1.86 -0.03; O 113: -2.14 -2.81 -1.23; O 174: -2.98 2.26 1.08", "atoms": [{"line": "O 1s of atom 123", "is": "a hydroxyl's O", "neighbours_(and_how_many_O_each_metal_has)": "In at 2.15 Å (6 O), In at 2.25 Å (6 O), In at 2.27 Å (6 O); H at 0.992 Å", "from_the_defect_Å": 0.99, "in_the_perfect_film": "In at 2.05 Å (6 O), In at 2.13 Å (6 O), In at 2.14 Å (6 O)", "moved_from_there_Å": 0.1, "initial-state_shift_in_r²SCAN_eV": 1.2, "of_which_the_change_from_the_perfect_film_eV": 1.63, "shift_with_the_hole_eV": {"r²SCAN": 1.9, "LAK": 2.08, "HSE06": 1.91}}, {"line": "In 3d of atom 33", "is": "the most changed metal within 4 Å", "neighbours": "O at 2.09, 2.13, 2.15, 2.28, 2.31 and 2.35 Å; nearest metal In at 3.16 Å", "from_the_defect_Å": 2.55, "in_the_perfect_film": "O at 2.05, 2.14, 2.15, 2.31, 2.33 and 2.36 Å; nearest metal In at 3.20 Å", "moved_from_there_Å": 0.07, "initial-state_shift_in_r²SCAN_eV": 0.62, "of_which_the_change_from_the_perfect_film_eV": 0.39, "shift_with_the_hole_eV": {"r²SCAN": 0.6, "LAK": 0.65, "HSE06": 0.63}}], "other_atoms_within_4_Å": {"columns": "the atom (and its neighbours), its distance from the defect in Å, its initial-state shift in r²SCAN, and the change in that from the perfect film, in eV", "rows": ["O 86 (In4) 1.74 0.52 0.22", "In 58 (5 O) 2.57 0.36 0.16", "O 109 (In3) 2.61 0.05 0.18", "In 54 (6 O) 2.61 -0.13 0.26", "O 88 (In4) 2.62 0.39 0.06", "In 37 (5 O) 2.66 0.53 0.04", "O 78 (In4) 2.70 0.40 0.13", "In 35 (6 O) 2.78 -0.04 0.28", "O 97 (In4) 3.18 0.08 0.07", "In 41 (6 O) 3.20 0.42 0.10", "O 108 (In4) 3.26 -0.09 0.14", "In 15 (5 O) 3.41 0.07 0.08", "O 161 (In4) 3.42 0.69 0.15", "O 134 (In4) 3.48 -0.53 0.10", "In 0 (6 O) 3.62 -0.43 0.05", "O 74 (In4) 3.67 0.39 0.06", "O 145 (In4) 3.69 0.64 0.10", "O 113 (In4) 3.74 0.28 0.10", "O 174 (In4) 3.89 -0.09 0.08"]}, "initial-state_shifts_in_r²SCAN_of_the_cell's_107_O_other_than_a_hydroxyl's": {"mean_change_from_the_perfect_film_of_the_12_within_4_Å_eV": 0.12, "greatest_eV": {"here": 0.73, "at_the_same_sites_in_the_perfect_film": 0.74}, "number_over_+0.8_eV": {"here": 0, "at_the_same_sites_in_the_perfect_film": 0}}, "rough_addition_to_the_shifts_beside_the_defect_if_it_were_alone,_with_no_background_or_free_carriers,_as_a_point_charge_in_the_film's_calculated_static_permittivity_eV": 0.16, "mean_seconds_for_one_hole_on_16_vCPUs,_with_the_last_two_starting_from_r²SCAN's_orbitals": {"the start in PBEsol": 250, "r²SCAN": 358, "LAK": 523, "HSE06": 2448}, "run_times": ["r²SCAN ground state, with core levels and field gradients, in VASP, 2 runs (180 to 181 atoms): 550 to 690 s each on 16 vCPUs (AMD EPYC, Intel Xeon).", "single points with a core hole in r²SCAN, then LAK, then HSE06, in VASP, 2 runs (181 atoms): 3,534 to 3,626 s each on 16 vCPUs (AMD EPYC, Intel Xeon).", "LAK ground state, with core levels and field gradients, in VASP (181 atoms): 1,009 s on 16 vCPUs (AMD EPYC).", "HSE06 ground state, with core levels and field gradients, in VASP (181 atoms): 3,165 s on 16 vCPUs (Intel Xeon)."]}